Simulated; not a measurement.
{"formula": "Rb2CaHgF6", "space_group": "Fm-3m", "property": "effective masses", "method": {"name": "r²SCAN without spin–orbit coupling or phonons, as the bare bands' conductivity masses, averaged over each edge's carriers at 300 K", "program": "The DFT code and BoltzTraP2 26.3.1", "known_error": "In our tests against HSE06 with spin–orbit coupling, r²SCAN's mean masses were 8% off for the electrons of 12 semiconductors and 13% off for the holes of nine, which were mostly too light."}, "notes": ["The distance to the next band is the least at one k-point, among the states within 0.1 eV of the edge.", "Spin–orbit coupling on its heavy atoms can change the masses markedly.", "The remaining notes are on the crystal's structure and ground state.", "The gap of a halide in r²SCAN is typically 25 to 35% too narrow, by our tests.", "With spin–orbit coupling a gap in r²SCAN is usually too narrow, so it needn't be nearer the real one than the gap without."], "values": {"electron_mass_mₑ": 0.72, "electron_density_of_states_mass_mₑ": 0.7, "effective_density_of_conduction_states_at_300_K_per_cm3": 1.5e+19, "conduction_bottom_at": "Γ", "distance_to_the_next_conduction_band_eV": 4.05, "hole_mass_mₑ": 2.3, "hole_density_of_states_mass_mₑ": 16, "effective_density_of_valence_states_at_300_K_per_cm3": 1.5e+21, "valence_top_at": "L", "distance_to_the_next_valence_band_eV": 0.0}, "structure": {"cell": {"a": 8.989}, "sites": [["Rb", "8c", 0.25, 0.25, 0.25], ["Ca", "4a", 0, 0, 0], ["Hg", "4b", 0.5, 0.5, 0.5], ["F", "24e", 0.2461, 0, 0]], "relaxed_in": "r²SCAN", "starting_structure": "a calculated one from the Alexandria database"}, "ground_state": {"method": "r²SCAN", "program": "dft", "energy_above_hull_meV_per_atom": 8, "magnetic_order": "none"}, "notes_on_the_results": {"notes": ["Two bands meet at the valence top, to within 5 meV."]}, "run_times": {"this_property": ["r²SCAN single point with band energies, 4 runs (10 atoms, 4×4×4 k-mesh): from 7 s (bands at 1 k-point) to 23 s (bands at 124 k-points) on 4 vCPUs (Intel Xeon), summing to 49 s.", "r²SCAN single point with band energies, 3 runs (10 atoms, 4×4×4 k-mesh): from 6 s (bands at 252 k-points) to 18 s (bands at 320 k-points) on 16 vCPUs, summing to 33 s.", "BoltzTraP2, band interpolation and Boltzmann transport (10 atoms, 3 bands, 367 irreducible k-points): 14 s on 4 vCPUs (AMD EPYC).", "Together these used 13 vCPU-minutes."]}}